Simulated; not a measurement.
{"formula": "Pd4Zn", "space_group": "R-3m", "property": "relaxed structure and formation energy", "method": {"name": "r²SCAN", "program": "dft", "known_error": "On alloys and other crystals with few anions or none in our tests, it missed measured formation enthalpies by 0.05 eV per atom and volumes by 1.5% on average. Its competing phases and elements may have used any of our builds. Put on one zero, their energies agreed within 0.13 meV per atom in nine of ten, but about one magnetic run in fifty ended in another state."}, "notes": ["A learned potential took the relaxation's first steps, and DFT finished it. No distortion of lower symmetry was looked for, except any that an order of spins or orbitals brings, so the crystal may be unstable against one.", "The hull is built from a list of measured and predicted phases of these elements, in the same method. Most of those were relaxed by a learned potential and then loosely by DFT, which in a few left the potential's cell as it was.", "In our tests the cohesive energies of 22 transition metals missed by 0.4 eV per atom on average, and a compound carries its elements' errors in proportion.", "The states at the Fermi level are averaged over about 0.1 eV.", "A label such as Pd1 counts that element's sites, in the structure's order.", "The formation energy is relative to fcc Pd (ferromagnetic in r²SCAN, unlike the real metal; the moments lower that metal by about 10 meV per Pd atom) and hcp Zn.", "Our list of phases has no other structure of this formula, so none was compared.", "The relaxed crystal is itself among the listed phases, one from the Materials Project."], "caution": "Some of these results are doubtful; see the notes after them.", "values": {"formation_energy_eV_per_atom": -0.214, "energy_above_hull_meV_per_atom": 77, "cohesive_energy_eV_per_atom": 3.79, "band_gap_eV": 0.0, "states_at_fermi_level_per_eV_per_atom": 0.72, "unenhanced_sommerfeld_coefficient_mJ_per_K2_per_mol_of_atoms": 1.7, "density_g_per_cm3": 11.14, "volume_Å3_per_atom": 14.64, "magnetic_order": "antiferromagnetic", "kind_of_order_is_decided_in_this_method": false, "net_moment_μB_per_formula_unit": 0.0, "dimensions_of_bonding": 3, "is_polar": false, "nearest_neighbours_Å": {"Pd–Zn": 2.58, "Pd–Pd": 2.78}, "neighbours": {"Pd1": "12 Pd (3 at 2.78, 6 at 2.79 and 3 at 2.80 Å) [cuboctahedron]", "Pd2": "3 Zn at 2.58 Å and 9 Pd (6 at 2.79 and 3 at 2.80 Å) [cuboctahedron]", "Zn": "6 Pd at 2.58 Å and 6 Zn at 2.79 Å [cuboctahedron]"}, "lowest_mixture_of_other_formulas": [{"formula": "Pd8Zn", "space_group": "I4/mmm", "share_of_atoms": 0.6, "formation_energy_eV_per_atom": -0.166, "structure_is_from": "OQMD"}, {"formula": "Pd2Zn", "space_group": "Pnma", "share_of_atoms": 0.4, "formation_energy_eV_per_atom": -0.48, "structure_is_from": "the Materials Project"}], "energy_above_that_mixture_meV_per_atom": 77}, "structure": {"cell": {"a": 2.788, "c": 32.629}, "sites": [["Pd", "6c", 0, 0, 0.2014], ["Pd", "6c", 0, 0, 0.3951], ["Zn", "3a", 0, 0, 0]], "relaxed_in": "r²SCAN", "before_relaxation": {"source": "a calculated one from the Materials Project", "space_group": "R-3m", "cell": {"a": 2.827, "c": 32.876}, "sites": [["Pd", "6c", 0, 0, 0.2012], ["Pd", "6c", 0, 0, 0.3956], ["Zn", "3a", 0, 0, 0]]}}, "notes_on_the_results": {"notes": ["The magnetic order is undecided, since the lowest states are too close to rank with confidence. DFT often gives a metal weak moments that the real one lacks, so this one's may not be real."]}, "run_times": {"relaxation_and_ground_state": ["The learned potential PET-MAD, first guess at the structure, which DFT may not use (5 atoms): 11 s on 4 vCPUs (AMD EPYC).", "r²SCAN single point, 9 runs: from 4 s (5 atoms, 675 k-points, light settings) to 54 s (10 atoms, 784 k-points, spin-polarised) on 4 vCPUs, summing to 2.4 min.", "r²SCAN relaxation, 3 runs (spin-polarised): from 18 s (5 atoms, 675 k-points, 6 steps) to 1.8 min (5 atoms, 1,568 k-points, 4 steps) on 4 vCPUs, summing to 3.1 min.", "r²SCAN single point, 7 runs (spin-polarised, light settings): from 37 s (5 atoms, 675 k-points) to 2.1 min (20 atoms, 200 k-points) on 4 vCPUs, summing to 9.2 min.", "r²SCAN single point with band energies (10 atoms, 784 k-points, bands at 151 k-points, spin-polarised): 2.4 min on 4 vCPUs (Intel Xeon Platinum 8375C).", "Together these used 69 vCPU-minutes."]}}